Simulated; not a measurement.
{"film": "amorphous Ga–Zn oxide (Ga:Zn = 5:1)", "defect": "an oxygen vacancy", "series": "Oxygen vacancies in amorphous Ga–Zn oxide (Ga:Zn = 5:1), from site to site", "method": "Plane-wave PAW DFT in our DFT code, at the one k-point (¼, ¼, ¼) and at the film's own fixed lattice. r²SCAN found the structures, with the middle of a smooth cutoff at 330 eV in the searches and then at 540 eV. HSE06, DD-PBE0 and HISS are single points at those structures, at 510 eV. DD-PBE0 has 1/ε∞ = 0.309 of exact exchange, by the film's calculated ε∞, and HISS is a double range-separated hybrid. An even number of electrons was relaxed without spin, and then tested for a lower magnetic state in r²SCAN, but in the hybrids only at saddles with a narrow gap. \"HSE06, relaxed\" is no single point, but has each structure converged again in HSE06. At each charge DFT relaxed starting structures about the site, and for a full shell that stayed there a learned potential proposed more. The lowest form at the site was taken, which needn't be the lowest in the cell. Where hops were searched, it then settled, step by step, into any lower minimum that it reaches with its electrons kept, either over less than 0.2 eV or, if that minimum is no hop away, by a way no higher than its lowest hop. Values are for the settled form unless they say otherwise. A vacancy lies at that O site of the perfect film which is left over when all O are matched to those by the least movement, so it can move while trapped electrons stay on some of the same metals. An ionised one often settles at another site, and its main level then includes that move. Annealing, which wasn't done, would let an ionised one find lower sites and the glass close up further about it, and so raise its levels. A formation energy has the Fermi level at the conduction edge, counts O from ½O₂ and H from ½H₂ at rest, and has Kumagai and Oba's correction for a charge's images. A level (q/q′) is the Fermi level at which those charges tie. Levels are counted from the same method's conduction edge in the perfect cell, with its atoms at rest, so a negative one is in the gap and a positive one in the band. That edge is at Γ, from a 2×2×2 mesh. Electrons that spread over more than a quarter of the atoms are the band's, and give no value. Atoms' shares and charges, lengths and harmonic wavenumbers are r²SCAN's. A free energy adds the ideal gas and three modes for each atom that comes or goes, and no other change in the film's vibrations or edges. To see whether the glass itself had relaxed, each full shell's form was undone, with any missing O put back in the best of up to 25 holes. A form one hop away wasn't, and may include such a gain. It's the end of one of the lowest few hops, and others may end lower. In, Ga and Zn count as bonded to O within 2.65, 2.35 and 2.5 Å, and to H within 2.45, 2.2 and 2.25. A bond to O is broken or made if it passes that by 0.15 Å on both sides. Coordinates are in Å from the O, the vacant site, the H or the middle of two H.", "film's_making": "The film is modelled by 8 cubic, periodic and stoichiometric cells of 174 atoms, with no surface and no hydrogen of their own. A learned potential cooled each from a melt, at 10 K/ps from 1,900 to 700 K, at no pressure. r²SCAN relaxed the cells to zero pressure, though a cube keeps a shear stress of about 1 GPa, and aged them: it put a vacancy (neutral, and +2) or a proton at each O, or a hydride beside each metal atom, relaxed, undid that and relaxed again, and kept any form that was over 0.04 eV lower with no O–O or metal–metal bond. A wider search can still find lower ones. A sputtered or ALD film isn't made so, and its structure may differ.", "known_errors": "At 34 sites r²SCAN's search was repeated with twice the effort and another seed. Of their 60 forms, 49 kept their energy within 0.05 eV. Seven came out lower, by up to 0.4 eV (about 30% of r²SCAN's gap), and four higher, by up to 0.75. Forms in five compositions were relaxed again in cells eight times as large, in r²SCAN at the lower cutoff and with no new search. Some bare vacancies then gave their electrons to the band, and fell by 0.4 to 1.5 eV (30% of r²SCAN's gap or more), so the small cell can hold forms that a film wouldn't. They were all three neutral ones whose filled level lay within 0.3 eV of the conduction edge, three of 13 from there to 0.7, and seven of nine at +1 within 0.6, but none of 13 deeper forms. With electrons kept at the defect, 39 levels moved by 0.05 eV (root mean square; 4% of that gap), and 81 formation energies by 0.06, but 20 others, in which more than five atoms move over 0.5 Å, by 0.18 (15%). At the same structures, 16 r²SCAN levels differed in VASP by 0.04 eV, and 40 formation energies by 0.07 (root mean squares; 3 and 5% of the gap). From each method's conduction edge, 29 levels lay on average 0.57 eV higher in r²SCAN than in the RPA with G₀W₀'s edge, and 0.40 higher in HSE06 (19 and 14% of G₀W₀'s gap). DD-PBE0's and HISS's differed from the RPA's by 2 and 5% of it (root mean squares), though their gaps are 17% wider. Where the ionised vacancy barely stays at its site, how far it settles depends on the search. ", "lab_check": "We found no measured thermodynamic level or formation energy of this defect in an amorphous film, so those and their trends with composition are unchecked. In crystalline ZnO, each method makes the vacancy deep, with no stable +1 charge, as is observed. Its filled level's depth there was 32% (1.0 eV) less than its absorption peak's energy in HSE06, which misses our bar of 0.8 eV, and 9 to 11% less in DD-PBE0 and HISS. With no bar set, 53 neutral vacancies' filled levels in amorphous InGaZnO₄ were compared with the mean optical depths of states in two sorts of transistor, which were put down to vacancies only by comparison with DFT. On average HSE06's were 17 and 31% too shallow, DD-PBE0's 36 and 13% too deep, and HISS's within 15%. HSE06's gap of amorphous InGaZnO₄ is 21% under measured ones, and DD-PBE0's and HISS's are 8 to 9% over.", "cell": {"atoms": "Ga60 Zn12 O102", "side_Å": 12.78, "film's_density_g/cm³": 5.2}, "site": "cell 6, site 113 (Ga3), an O that was chosen at random, apart from its cell's others", "that_O_in_the_perfect_film": {"its_metals_(and_how_many_O_each_has)": "Ga at 1.83 Å (4 O), Ga at 1.84 Å (4 O), Ga at 1.92 Å (4 O)", "Bader_charge_e": -1.33, "electron's_potential_energy_over_the_mean_at_O_eV": -0.81, "atoms_within_3.5_Å_xyz": "O 0.00 0.00 0.00; Ga -1.78 -0.36 -0.16; Ga 0.64 1.73 0.12; Ga 1.02 -0.94 -1.33; O -0.22 -2.23 -1.61; O 2.54 -1.17 -0.34; O -0.49 2.67 -0.95; O -2.17 -1.76 0.94; O 1.42 0.44 -2.57; O 2.41 1.73 -0.25; O 0.62 2.31 1.87; O -2.51 -0.64 -1.82; O -3.07 0.89 0.27; O 0.00 -0.37 3.20; O 1.11 -2.61 1.57; Ga -0.77 -2.90 1.38; Ga 1.61 -1.20 2.71"}, "cell's_gap_eV": {"r²SCAN": 2.15, "HSE06": 3.37, "DD-PBE0": 4.68, "HISS": 4.33, "HSE06, relaxed": 3.42}, "calculated_static_permittivity_in_the_correction": 11.0, "charges": [{"charge": "+2", "starting_structures": "29, of which 5 went to another place or bonding", "has_settled_at_another_O_site": {"its_metals_(and_how_many_O_each_has)": "Ga at 1.94 Å (5 O), Ga at 1.95 Å (5 O), Ga at 1.97 Å (5 O)", "Bader_charge_e": -1.33, "electron's_potential_energy_over_the_mean_at_O_eV": 0.6}, "from_the_chosen_site_Å": 9.27, "film's_change": {"furthest_move": "O by 3.08 Å", "move_over_0.5_Å": "4 O", "bonds_broken": "6 Ga–O and 1 Zn–O", "bonds_made": "7 Ga–O"}, "atoms_within_3.5_Å_xyz": "O 0.24 2.04 -0.68; Ga -1.56 1.52 -0.35; O -2.15 -0.32 -0.43; Ga -1.19 -1.94 -0.51; Ga 1.88 1.21 -0.82; O 0.30 -2.42 0.59; O 1.85 -0.09 -2.17; O 2.73 0.68 0.77; O -1.39 -0.86 2.44; Ga 0.20 -1.75 2.35; O -0.31 -2.28 -2.11; O 0.34 1.80 2.63; O -2.33 1.90 1.25; Ga 1.90 0.99 2.46; Zn -1.46 1.12 2.85", "formation_energy_eV": {"r²SCAN": 4.13, "HSE06": 4.46, "DD-PBE0": 5.62, "HISS": 5.51, "HSE06, relaxed": 4.5}, "of_which_the_images'_correction_in_r²SCAN_eV": 0.55, "formation_energy_at_the_chosen_site,_before_it_settles_eV": {"r²SCAN": 5.67, "HSE06": 5.98, "DD-PBE0": 7.17, "HISS": 7.17, "HSE06, relaxed": 6.02}}, {"charge": "+1", "starting_structures": "6, of which 1 gave electrons to the conduction band and 1 trapped their charge elsewhere in the film", "trapped_electrons": "weren't traced to particular atoms", "film's_change": {"furthest_move": "Ga by 0.97 Å", "move_over_0.5_Å": "3 Ga", "bonds_broken": "2 Ga–O", "bonds_made": "1 Ga–O"}, "formation_energy_eV": {"r²SCAN": 5.8, "HSE06": 6.02, "DD-PBE0": 6.69, "HISS": 6.82}, "of_which_the_images'_correction_in_r²SCAN_eV": 0.11}, {"charge": "0", "starting_structures": "27", "trapped_electrons": {"in_a_bond_whose_level_is_mixed_with_r²SCAN's_highest_valence_state,_or_lies_under_it": "Ga with 3 O (and gains 0.62 e), Ga with 3 O (and gains 0.62 e)", "closest_of_those_metals": "Ga–Ga at 2.40 Å, against 3.21 in the perfect film"}, "film's_change": {"furthest_move": "Ga by 0.98 Å", "move_over_0.5_Å": "4 Ga", "bonds_broken": "2 Ga–O", "bonds_made": "1 Ga–O"}, "atoms_within_3.5_Å_xyz": "Ga 0.21 1.41 0.08; Ga -1.55 -0.21 -0.14; Ga 1.35 -1.26 -1.81; O 2.37 -1.10 -0.29; O 2.00 1.76 -0.28; O -0.19 -2.17 -1.59; O -2.07 -1.67 0.89; O 0.45 2.23 1.78; O -0.61 2.68 -1.01; O 1.37 0.42 -2.66; O -2.40 -0.56 -1.78; O -3.10 0.84 0.32; Ga -0.74 -2.89 1.32; O -0.07 -0.43 3.25; Ga 3.20 0.57 0.60; O 1.13 -2.69 1.68; O 2.58 0.09 2.28", "trapped_electrons'_Kohn–Sham_level_eV": {"HSE06": -3.06, "DD-PBE0": -4.26, "HISS": -3.83, "HSE06, relaxed": -3.07}, "formation_energy_eV": {"r²SCAN": 3.68, "HSE06": 3.46, "DD-PBE0": 3.52, "HISS": 3.7, "HSE06, relaxed": 3.45}}], "level_(+2/0)_from_the_conduction_edge_eV": {"r²SCAN": -0.23, "HSE06": -0.5, "DD-PBE0": -1.05, "HISS": -0.91, "HSE06, relaxed": -0.53}, "stable_charge_at_the_conduction_edge,_before_any_hop": {"r²SCAN": "0", "HSE06": "0", "DD-PBE0": "0", "HISS": "0", "HSE06, relaxed": "0"}, "those_methods_agree_on_it": true, "levels_with_every_charge_at_the_chosen_site_eV": {"(+2/0)": {"r²SCAN": -1.0, "HSE06": -1.26, "DD-PBE0": -1.82, "HISS": -1.74, "HSE06, relaxed": -1.28}, "(+2/+1)": {"r²SCAN": 0.13, "HSE06": 0.04, "DD-PBE0": -0.48, "HISS": -0.36}, "(+1/0)": {"r²SCAN": -2.12, "HSE06": -2.56, "DD-PBE0": -3.16, "HISS": -3.12}}, "correlation_energy_U_there,_the_second_electron's_level_less_the_first's_eV": {"r²SCAN": -2.26, "HSE06": -2.6, "DD-PBE0": -2.68, "HISS": -2.76}, "repeats": [{"method": "Exact exchange with RPA correlation in our DFT code, on r²SCAN's orbitals, with a screening cutoff of 200 eV and at the same k-point and structures. The program warns of so coarse a mesh, but in one InGaZnO₄ cell a 2×2×2 one moved a level and two barriers by under 0.01 eV (about 1% of a barrier). The gap and the edge are G₀W₀'s, on r²SCAN, with a 2×2×2 mesh and a screening cutoff of 100 eV, and the images' correction is r²SCAN's.", "cell's_gap_eV": 4.09, "level_(+2/0)_from_the_conduction_edge_eV": -0.93}], "notes": ["At charge +1, the program warns of unconfirmed_state in relaxed HSE06.", "At charge +1, relaxing in HSE06 led to another structure, with a move of 0.6 Å, so that has no value.", "At charge 0, the film doesn't go back once the defect is undone, but in r²SCAN stays 0.29 eV over where it began."], "note_on_the_runs": "A run of rough relaxations has up to four, with the time of all and the steps of the longest.", "run_times": ["rough r²SCAN relaxations of a search, in our DFT code, 30 runs (173 to 174 atoms): 77 to 5,790 s each on 4 vCPUs (AMD EPYC, Intel Xeon).", "relaxations with a learned potential, and not DFT, 2 runs (173 atoms): 6 to 7 s each on one shared H100.", "rough r²SCAN relaxations of a search, in our DFT code, 14 runs (173 to 174 atoms): 13 to 55 s each on one H100.", "r²SCAN relaxation and single point, in our DFT code, 5 runs (173 to 174 atoms): 12 to 18 s each on one H100.", "single points in HSE06, DD-PBE0, HISS, with the search for lower states, in our DFT code, 5 runs (173 to 174 atoms): 37 to 136 s each on one H100.", "HSE06 relaxation and single point, in our DFT code, 5 runs (173 to 174 atoms): 20 to 92 s each on one H100.", "the molecule O₂ in each method, in our DFT code (2 atoms): 44 s on one H200.", "r²SCAN force constants by finite differences, in our DFT code (174 atoms): 514 s on 8 vCPUs (Intel Xeon).", "single point with r²SCAN, then GW, in our DFT code (174 atoms): 45 s on one H100.", "single point with r²SCAN, then the RPA, in our DFT code, 2 runs (173 atoms): 88 to 89 s each on one H100.", "r²SCAN relaxation and single point, in our DFT code (174 atoms): 545 s on 8 vCPUs (Intel Xeon).", "single points in r²SCAN, HSE06, DD-PBE0, HISS, with the search for lower states, in our DFT code (174 atoms): 133 s on one H100.", "single points in HSE06, with the search for lower states, in our DFT code (174 atoms): 40 s on one H100."]}